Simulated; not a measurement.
{"formula": "Ca3RhGa2", "space_group": "Pnma", "property": "relaxed structure and formation energy", "method": {"name": "r²SCAN", "program": "dft", "known_error": "On alloys and other crystals with few anions or none in our tests, it missed measured formation enthalpies by 0.05 eV per atom and volumes by 1.5% on average. Its competing phases and elements may have used any of our builds. Put on one zero, their energies agreed within 0.13 meV per atom in nine of ten, but about one magnetic run in fifty ended in another state."}, "notes": ["A learned potential took the relaxation's first steps, and DFT finished it. No distortion of lower symmetry was looked for, except any that an order of spins or orbitals brings, so the crystal may be unstable against one.", "The hull is built from a list of measured and predicted phases of these elements, in the same method. Most of those were relaxed by a learned potential and then loosely by DFT, which in a few left the potential's cell as it was.", "In our tests the cohesive energies of 22 transition metals missed by 0.4 eV per atom on average, and a compound carries its elements' errors in proportion.", "The states at the Fermi level are averaged over about 0.1 eV.", "A label such as Ca1 counts that element's sites, in the structure's order.", "The formation energy is relative to fcc Ca, fcc Rh and α-Ga.", "Our list of phases has no other structure of this formula, so none was compared."], "structure": {"cell": {"a": 11.921, "b": 4.196, "c": 12.381}, "sites": [["Ca", "4c", 0.059, 0.25, 0.1195], ["Ca", "4c", 0.2144, 0.25, 0.7912], ["Ca", "4c", 0.3861, 0.25, 0.0483], ["Rh", "4c", 0.1227, 0.25, 0.3613], ["Ga", "4c", 0.2951, 0.25, 0.482], ["Ga", "4c", 0.471, 0.25, 0.8096]], "relaxed_in": "r²SCAN", "before_relaxation": {"source": "a calculated one from the Alexandria database", "space_group": "Pnma", "cell": {"a": 11.884, "b": 4.379, "c": 11.98}, "sites": [["Ca", "4c", 0.0576, 0.25, 0.1206], ["Ca", "4c", 0.2145, 0.25, 0.795], ["Ca", "4c", 0.3854, 0.25, 0.0537], ["Rh", "4c", 0.1227, 0.25, 0.3646], ["Ga", "4c", 0.2953, 0.25, 0.4894], ["Ga", "4c", 0.4695, 0.25, 0.8107]]}}, "values": {"formation_energy_eV_per_atom": -0.544, "energy_above_hull_meV_per_atom": 38, "cohesive_energy_eV_per_atom": 3.44, "band_gap_eV": 0.0, "states_at_fermi_level_per_eV_per_atom": 0.6, "unenhanced_sommerfeld_coefficient_mJ_per_K2_per_mol_of_atoms": 1.42, "density_g_per_cm3": 3.89, "volume_Å3_per_atom": 25.81, "magnetic_order": "none", "dimensions_of_bonding": 3, "is_polar": false, "nearest_neighbours_Å": {"Rh–Ga": 2.46, "Ca–Rh": 2.99}, "neighbours": {"Ca1": "1 Rh at 3.09 Å, 5 Ga (2 at 3.17, 2 at 3.21 and 1 at 3.39 Å) and 7 Ca (2 at 3.89, 1 at 4.00 and 4 at 4.03 Å)", "Ca2": "2 Rh at 2.99 Å, 4 Ga (1 at 3.07 and 3 at 3.16 Å) and 3 Ca (1 at 3.79 and 2 at 3.86 Å)", "Ca3": "3 Rh (1 at 3.03 and 2 at 3.13 Å), 5 Ga (3 at 3.12 and 2 at 3.22 Å) and 5 Ca (2 at 3.63, 1 at 3.79 and 2 at 3.86 Å)", "Rh": "3 Ga (2 at 2.46 and 1 at 2.54 Å) and 6 Ca at 2.99 to 3.13 Å", "Ga1": "1 Rh at 2.54 Å and 7 Ca at 3.12 to 3.39 Å", "Ga2": "2 Rh at 2.46 Å (117° apart) and 7 Ca at 3.07 to 3.22 Å"}, "lowest_mixture_of_other_formulas": [{"formula": "Ca3Rh2Ga2", "space_group": "Pbcm", "share_of_atoms": 0.583, "formation_energy_eV_per_atom": -0.666, "structure_is_from": "Alexandria"}, {"formula": "Ca8Ga7", "space_group": "P2_13", "share_of_atoms": 0.266, "formation_energy_eV_per_atom": -0.519, "structure_is_by_analogy": true}, {"formula": "Ca28Ga11", "space_group": "Imm2", "share_of_atoms": 0.15, "formation_energy_eV_per_atom": -0.362, "structure_is_from": "the Materials Project"}], "energy_above_that_mixture_meV_per_atom": 38}, "notes_on_the_results": {"notes": ["No moments survive from a start with parallel spins."]}, "run_times": {"relaxation_and_ground_state": ["The learned potential PET-MAD, first guess at the structure, which DFT may not use (24 atoms): 14 s on 4 vCPUs (Intel Xeon).", "r²SCAN single point, 2 runs (24 atoms): 58 s (48 k-points, light settings) and 82 s (20 k-points, spin-polarised) on 4 vCPUs (Intel Xeon).", "r²SCAN single point, 2 runs (24 atoms): 13 s (144 k-points) and 25 s (48 k-points, spin-polarised, light settings) on 16 vCPUs.", "r²SCAN relaxation (24 atoms, 84 k-points, 5 steps): 18 s on 16 vCPUs (AMD EPYC).", "r²SCAN single point with band energies (24 atoms, 84 k-points, bands at 94 k-points): 36 s on 16 vCPUs (AMD EPYC).", "Together these used 35 vCPU-minutes."]}}